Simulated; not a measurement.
{"formula": "GaSiS3", "space_group": "P-31m", "property": "Seebeck coefficient against doping and temperature", "of": {"carriers": "electrons"}, "method": {"name": "Boltzmann equation at a constant relaxation time, on HSE06's bands with spin–orbit coupling, as our own script fitted them to its levels and r²SCAN's", "program": "The DFT code and BoltzTraP2 26.3.1", "known_error": "In our only tests with gaps over 1 eV in r²SCAN, on three oxides and TiCoSb, whose gaps reach 2.2 eV, it fell short of all 14 measured coefficients, typically by a third."}, "notes": ["BoltzTraP2 interpolated the bands from 216 k-points that symmetry leaves distinct, and misses further points near the edges by about 1 meV.", "Each mass is that of one parabolic band with as many electrons and the same conductivity or Seebeck coefficient.", "The values without an axis are for grains of all orientations side by side.", "While one sign of carrier conducts, the coefficient depends on how the relaxation time changes with energy, and not on its length. The second set of values has scattering in proportion to the density of states, which in doped crystals missed measurements by more, nearly always falling short, and sometimes had the wrong sign.", "The highest power factor is sought among the dopings of 10¹⁷ to 10²¹ per cm³ that give the coefficient the carriers' own sign, and leave the Fermi level within 0.5 eV of the gap.", "Doping only moves the Fermi level in the static crystal's bands, which is crude at 10²¹ per cm³. Phonon drag and polarons are left out, and whether the crystal can be so doped or so heated isn't calculated.", "The remaining notes are on the crystal's structure and ground state.", "The gap in r²SCAN+rVV10 is typically 20 to 30% too narrow, by our tests."], "values": {"net_doping_per_cm3": [1e+18, 1e+19, 1e+20, 1e+21], "seebeck_coefficient_microvolt_per_K": {"300 K": [-544, -347, -162, -44], "600 K": [-633, -435, -242, -86], "900 K": [-687, -489, -294, -121]}, "seebeck_coefficient_with_scattering_by_density_of_states_microvolt_per_K": {"300 K": [-447, -262, -124, -14], "600 K": [-573, -376, -192, -33], "900 K": [-626, -429, -235, -60]}, "seebeck_coefficient_by_axis_microvolt_per_K": {"a": {"300 K": [-542, -346, -162, -48], "600 K": [-636, -438, -246, -92], "900 K": [-693, -495, -300, -128]}, "c": {"300 K": [-548, -352, -163, -34], "600 K": [-625, -426, -231, -66], "900 K": [-670, -471, -275, -98]}}, "conductivity_over_relaxation_time_1e18_per_ohm_m_s": {"300 K": [0.051, 0.51, 4.7, 40], "600 K": [0.045, 0.45, 4.4, 38], "900 K": [0.041, 0.41, 4.0, 34]}, "conductivity_over_relaxation_time_by_axis_1e18_per_ohm_m_s": {"a": {"300 K": [0.056, 0.55, 5.1, 46], "600 K": [0.05, 0.49, 4.8, 44], "900 K": [0.046, 0.46, 4.5, 40]}, "c": {"300 K": [0.041, 0.41, 3.9, 28], "600 K": [0.036, 0.36, 3.5, 26], "900 K": [0.031, 0.31, 3.0, 22]}}, "fermi_level_above_the_conduction_band_bottom_eV": {"300 K": [-0.09, -0.03, 0.04, 0.23], "600 K": [-0.25, -0.13, 0.0, 0.22], "900 K": [-0.43, -0.25, -0.06, 0.19]}, "conductivity_mass_in_electron_masses": {"300 K": [0.55, 0.56, 0.6, 0.7], "600 K": [0.63, 0.63, 0.64, 0.75], "900 K": [0.69, 0.69, 0.71, 0.82]}, "seebeck_mass_in_electron_masses": {"300 K": [1.5, 1.5, 1.5, 1.5], "600 K": [1.5, 1.5, 1.5, 1.5], "900 K": [1.5, 1.5, 1.5, 1.5]}, "highest_power_factor_over_relaxation_time_1e10_W_per_m_K2_s": {"300 K": 12, "600 K": 32, "900 K": 53}, "doping_at_that_power_factor_per_cm3": {"300 K": 1e+20, "600 K": 4e+20, "900 K": 6e+20}, "seebeck_coefficient_at_that_power_factor_microvolt_per_K": {"300 K": -154, "600 K": -142, "900 K": -154}, "gap_of_these_bands_eV": 2.22}, "structure": {"cell": {"a": 5.981, "c": 6.436}, "sites": [["Ga", "2c", "1/3", "2/3", 0], ["Si", "2e", 0, 0, 0.173], ["S", "6k", 0.3483, 0, 0.2448]], "relaxed_in": "r²SCAN+rVV10", "starting_structure": "a guess, made by putting other elements into a structure that a learned potential had relaxed, and scaling its cell"}, "ground_state": {"method": "r²SCAN+rVV10", "program": "dft", "energy_above_hull_meV_per_atom": 107, "magnetic_order": "none"}, "notes_on_the_results": {"notes": ["The bands are r²SCAN's, corrected by a fit to HSE06's own levels at 39 k-points. Near the edges the fit misses a point that is left out of it by about 1 meV, on average.", "The bands have a gap of 2.22 eV, against a gap of 1.68 eV in r²SCAN with spin–orbit coupling.", "Within 0.3 eV of their bottom, the conduction bands have minima at Γ (one valley), at a point near k = (0.62, −0.25, 0.32) (6 valleys, 0.02 eV higher) and at a point near k = (0.67, −0.33, 0.32) (2 valleys, 0.13 eV higher). Here k is in the reciprocal axes of the conventional cell. Valleys with a barrier of under 15 meV between them count as one."]}, "run_times": {"this_property": ["r²SCAN single point, 2 runs (10 atoms): 7 s (4×4×4 k-mesh) and 12 s (294 k-points) on 4 vCPUs (AMD EPYC).", "r²SCAN single point with band energies, 5 runs (10 atoms, 4×4×4 k-mesh): from 8 s (bands at 63 k-points) to 11 s (bands at 21 k-points) on 4 vCPUs (AMD EPYC), summing to 48 s.", "r²SCAN+SOC single point with band energies, 5 runs (10 atoms, 4×4×4 k-mesh): from 6 s (bands at 40 k-points) to 31 s (bands at 171 k-points) on 16 vCPUs, summing to 64 s.", "Gaussian-process model of a hybrid's correction to the bands, 3 runs: 1 s each on 4 vCPUs (AMD EPYC), summing to 3 s.", "HSE06+SOC single point with band energies, 2 runs (10 atoms, 48 k-points, light settings): 1.7 min (bands at 12 k-points) and 2.6 min (bands at 18 k-points) on 16 vCPUs (Intel Xeon).", "BoltzTraP2, band interpolation and Boltzmann transport (10 atoms, 8 bands, 216 irreducible k-points): 5 s on 4 vCPUs (AMD EPYC).", "BoltzTraP2, band interpolation and search for valleys (10 atoms, 8 bands, 216 irreducible k-points): 2 s on 4 vCPUs (AMD EPYC).", "Together these used 91 vCPU-minutes."]}}